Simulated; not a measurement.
{"formula": "Zn2SnO4", "space_group": "P4_122", "property": "a dopant's or impurity's charge states, levels and formation energy", "of": {"defect": "P on Sn's site"}, "series": ["Guests on Sn's site in Zn2SnO4 (P4_122)", "P on Sn's site in different crystals"], "results": {"r²SCAN": {"method": {"name": "r²SCAN supercell at one k-point, searched from several starting structures in PBEsol, corrected for its size, and set against HSE06's band edges, with the energies of the states that are stable or nearly so from a larger supercell of 280 atoms", "program": "VASP 6.6.1 for the supercells and the alignment of the band edges, and our DFT code for the host's permittivities, gap in HSE06 and competing phases, with our own scripts for the search, the relaxations and the size correction", "known_error": "As it's run here, 16 levels of single donors were 0.12 eV from measured ones on average, or 39% of their mean depth. It gave no value for 4 more, which may be the harder ones. The tests of the method as it's run here weren't blind: the calculation, and our rules for which values count, were refined after results on those cases had been seen, though nothing was fitted to them. With earlier builds and no larger supercell, a blind test missed our pass mark on 20 donors, whose depths were 0.15 eV from measured ones on average (75% of the mean depth). Formation energies were checked only for 8 interstitial 3d metals in Si, and were 0.43 eV (16%) from measured ones on average, and mostly too low.", "formation_energies": "They are VASP's, all raised by 0.07 eV, which is our DFT code's difference from it on single points at a charge of +1, each with its own elements. That is because VASP's PAW files here are lighter."}, "values": {"host_band_gap_in_HSE06_eV": 3.27, "stable_charges": [1, 0], "transition_levels": [{"charges": "+1/0", "rests_on": "a hydrogen-like model with r²SCAN's band mass", "above_valence_band_eV": 3.24, "below_conduction_band_eV": 0.03, "kind": "shallow donor"}], "formation_energy_with_fermi_level_at_valence_band_top_eV": {"+1": -0.56, "0": 2.68}, "formation_energy_with_fermi_level_in_mid_gap_eV": 1.07, "growth_for_these_energies": {"favours_the_defect": "most", "chemical_potentials_from_elements_at_0_K_eV": {"P": -1.92, "Sn": 0.0}, "in_equilibrium_with": ["the phases into which the crystal would decompose, in its place", "elemental Sn", "solid ZnO from the Materials Project", "solid SnO₂ from the Materials Project", "solid Zn₃(PO₄)₂ from the Materials Project"]}}, "bader_charges": {"method": "Bader's partition of r²SCAN's density in our DFT code, on VASP's structures and spins, in units of e. They are usually much smaller than formal charges.", "by_the_cell's_charge": {"+1": {"guest": 3.64, "atom_that_it_replaces": 2.53, "nearest_neighbours": [{"element": "O", "count": 6, "mean_charge": -1.4, "in_the_perfect_crystal": -1.31}]}}}, "second_code": {"method": "Our DFT code repeated the stable states in r²SCAN as single points on VASP's structures and spins, with its own PAW files and its own energies of the elements. It then searched each for a lower electronic state, with the spin free and the atoms held. The structures, the band edges, any change in a larger supercell and any hydrogen-like estimate are taken from the first calculation, so those aren't checked.", "formation_energy_from_the_elements_in_mid_gap": {"VASP_eV": -0.92, "dft_eV": -0.85, "difference_as_percent": 7.4}, "search_by_charge": {"+1": "It found no state more than 0.05 eV lower."}}}, "HSE06": {"method": {"name": "HSE06 supercell at one k-point, with the atoms relaxed from where r²SCAN left them after a search in PBEsol, and corrected for its size, with r²SCAN's changes of energy in a larger supercell of 280 atoms", "program": "Our DFT code, after the semilocal runs in VASP 6.6.1, with our own scripts for the search, the relaxations and the size correction", "known_error": "As it's run here, 19 levels of single donors were 0.10 eV from measured ones on average, or 32% of their mean depth. It gave no value for 1 more, which may be the harder ones. The tests of the method as it's run here weren't blind: the calculation, and our rules for which values count, were refined after results on those cases had been seen, though nothing was fitted to them. With an earlier build of VASP, no larger supercell and the atoms held, a blind test missed our pass mark on 20 donors, whose depths were 0.13 eV from measured ones on average (59% of the mean depth)."}, "values": {"host_band_gap_eV": 3.31, "stable_charges": [1, 0], "transition_levels": [{"charges": "+1/0", "rests_on": "a hydrogen-like model with r²SCAN's band mass", "above_valence_band_eV": 3.28, "below_conduction_band_eV": 0.03, "kind": "shallow donor"}]}}, "DD-RSH-CAM": {"method": {"name": "DD-RSH-CAM supercell at one k-point, with the atoms relaxed from where r²SCAN left them after a search in PBEsol, and corrected for its size, with r²SCAN's changes of energy in a larger supercell of 280 atoms", "program": "Our DFT code, after the semilocal runs in VASP 6.6.1, with our own scripts for the search, the relaxations and the size correction", "known_error": "As it's run here, 20 levels of single donors were 0.15 eV from measured ones on average, or 50% of their mean depth, and mostly too deep. The tests of the method as it's run here weren't blind: the calculation, and our rules for which values count, were refined after results on those cases had been seen, though nothing was fitted to them. With an earlier build of VASP, no larger supercell and the atoms held, a blind test missed our pass mark on 17 donors, whose depths were 0.19 eV from measured ones on average (79% of the mean depth)."}, "values": {"host_band_gap_eV": 4.78, "stable_charges": [1, 0], "transition_levels": [{"charges": "+1/0", "rests_on": "a hydrogen-like model with r²SCAN's band mass", "above_valence_band_eV": 4.75, "below_conduction_band_eV": 0.03, "kind": "shallow donor"}]}}}, "agreement": "The functionals r²SCAN, HSE06 and DD-RSH-CAM agree that this defect can turn positive (a donor level), and that it is stable at a charge of +1 and 0. A level counts here however deep it is, and needn't dope the crystal. The one level that can be compared is (+1/0): r²SCAN, HSE06 and DD-RSH-CAM make it shallow by the same hydrogen-like model, and differ by under 1% of the gap. These results aren't independent: the hybrids start from r²SCAN's structures and spins, or from each other's, and try no other charge, and r²SCAN takes HSE06's band edges.", "formation_energy_from_the_elements_in_mid_gap": {"about": "The guest comes from its element at 0 K, and any atom that it replaces returns to its own, so no compound limits their chemical potentials. The Fermi level is in the middle of HSE06's gap, and each method has its own lowest charge there. The elements have r²SCAN's structures and magnetic orders in each method, but for weak moments and moves worth under 0.05 eV, and any change that r²SCAN found in a larger supercell is added in each. Unless it's noted otherwise, the r²SCAN and rev-vdW-DF2 values are VASP's, shifted by our DFT code's difference from it on single points in r²SCAN. The HSE06 value comes from the same code and supercells as its levels, with no dispersion forces. The rev-vdW-DF2 value comes from single points in VASP on r²SCAN's structures and spins, at each charge within 0.5 eV of the lowest in r²SCAN. HSE06's and rev-vdW-DF2's formation energies haven't been checked against measurements.", "r²SCAN": {"program": "VASP, shifted towards our DFT code", "charge": 1, "energy_eV": -0.85}, "HSE06": {"program": "our DFT code", "charge": 1, "energy_eV": -1.27, "by_charge_with_fermi_level_at_valence_band_top_eV": {"+1": -2.92}}, "rev-vdW-DF2": {"program": "VASP, shifted towards our DFT code", "charge": 1, "energy_eV": -1.2}, "agreement": {"on_the_sign": "they agree", "spread_eV": 0.42, "spread_as_percent_of_the_mean_size": 38}}, "explaining_quantities": {"about": "These are for the first supercell, and the charges that came out stable, except those whose energy is only an estimate. Each functional relaxes from the last one's structure, and stops once it's predicted to gain under 8 meV more (16 in r²SCAN, after its first step), so distances may be a few hundredths of an Å off its own minimum, or still the last one's. One k-point can split bonds that should be equal, by as much as 6% for a soft centre in a narrow gap, and so a splitting of that size doesn't show a real distortion. A guest's move off its site may be false too. Orbitals are Kohn–Sham ones at the supercell's one k-point, which misses the band edges, and count from that functional's own valence-band top with no correction for the cell's charge, so they aren't transition levels. The nearest atoms needn't all be bonded.", "host_band_edges_on_r²SCAN's_structure_with_the_mean_potentials_aligned": {"r²SCAN": {"valence_band_top_eV": 0.0, "conduction_band_bottom_eV": 2.01}, "HSE06": {"valence_band_top_eV": -0.96, "conduction_band_bottom_eV": 2.31}}, "host_static_permittivity_in_r²SCAN_principal_values": [10.9, 10.9, 10.9], "r²SCAN": {"moments_and_shares": "within VASP's atomic spheres", "nearest_atoms_of_the_replaced_atom_Å": {"O": [2.04, 2.04, 2.08, 2.08, 2.11, 2.11]}, "by_charge": {"+1": {"nearest_atoms_Å": {"O": [1.71, 1.71, 1.77, 1.77, 1.82, 1.82]}, "guest_off_its_site_Å": 0.05, "largest_move_of_a_host_atom_Å": 0.37, "the_cell's_moment_μB": 0, "highest_filled_orbital": {"eV": -0.08, "percent_on_the_guest": 0}, "lowest_empty_orbital": {"eV": 2.64, "percent_on_the_guest": 1}}}}, "HSE06": {"moments_and_shares": "Hirshfeld's and Voronoi's, in our DFT code", "nearest_atoms_of_the_replaced_atom_Å": {"O": [2.03, 2.03, 2.07, 2.07, 2.1, 2.1]}, "by_charge": {"+1": {"nearest_atoms_Å": {"O": [1.7, 1.7, 1.76, 1.76, 1.81, 1.81]}, "guest_off_its_site_Å": 0.04, "largest_move_of_a_host_atom_Å": 0.36, "the_cell's_moment_μB": 0, "highest_filled_orbital": {"eV": -0.05, "percent_on_the_guest": 0}, "lowest_empty_orbital": {"eV": 3.95, "percent_on_the_guest": 1}}}}, "DD-RSH-CAM": {"moments_and_shares": "Hirshfeld's and Voronoi's, in our DFT code", "nearest_atoms_of_the_replaced_atom_Å": {"O": [2.01, 2.02, 2.06, 2.06, 2.09, 2.09]}, "by_charge": {"+1": {"nearest_atoms_Å": {"O": [1.69, 1.69, 1.74, 1.74, 1.8, 1.8]}, "guest_off_its_site_Å": 0.04, "largest_move_of_a_host_atom_Å": 0.36, "the_cell's_moment_μB": 0, "highest_filled_orbital": {"eV": -0.03, "percent_on_the_guest": 0}, "lowest_empty_orbital": {"eV": 5.43, "percent_on_the_guest": 1}}}}}, "structure": {"host": {"relaxed_in": "r²SCAN", "relaxed_by": "our DFT code", "cell": {"a": 6.133, "c": 8.615}, "sites": [["Zn", "4a", 0, 0.225, 0], ["Zn", "4c", 0.2538, 0.2538, 0.375], ["Sn", "4b", 0.5, 0.2339, 0], ["O", "8d", 0.0103, 0.2554, 0.7561], ["O", "8d", 0.2574, 0.4776, 0.9901]], "starting_structure": "a calculated one from the Alexandria database"}, "defect_in_r²SCAN": {"supercell_vectors_Å": [[6.133, 6.133, -8.615], [6.133, -6.133, -8.615], [-6.133, 6.133, -8.615]], "the_16_nearest_atoms_from_the_guest_by_charge_Å": {"+1": [["O", 1.24, -1.18, -0.01], ["O", -1.24, -1.18, 0.02], ["O", 0.04, 0.09, 1.76], ["O", -0.05, 0.09, -1.76], ["O", -1.27, 1.3, -0.02], ["O", 1.27, 1.3, 0.03], ["Zn", 3.03, -0.1, -0.03], ["Zn", -3.03, -0.1, 0.04], ["Zn", 1.63, -1.48, 2.11], ["Zn", -1.63, -1.48, -2.11], ["Sn", -1.57, 1.57, -2.09], ["Sn", 1.57, 1.57, 2.09], ["Zn", 1.46, -2.97, -1.07], ["Zn", -1.46, -2.96, 1.07], ["Zn", 1.53, 0.08, -3.18], ["Zn", -1.54, 0.08, 3.19]]}}}, "notes": {"on all the methods": ["Charges from +1 to −1 were calculated, in a supercell of 112 atoms whose images lie 12.2 Å apart. There, at one mean-value k-point, away from Γ, VASP relaxed 19 defect structures with PBEsol, and then, with r²SCAN, the best at each charge that the defect held. A relaxation stops, often at its first step in the second functional, once it is predicted to gain under 4 meV more in the first or 8 meV in the second (16 after its first step), and that gain is counted. One that runs out of steps may have up to 50 meV left. The size correction (after Kumagai and Oba) uses a static permittivity of 10.9. Of the structures in PBEsol, 4 began from random distortions, at a charge of +1. Where PBEsol left other forms near the best there, the lowest few were relaxed in r²SCAN too. Last, one in PBEsol began from the best structure of a nearby charge. That stage found no clearly lower state that is counted.", "At a charge of −1 the extra electrons spread widely from each of the search's usual starting structures that settled in PBEsol, whose conduction band lies too low. So four distorted starting structures were relaxed again at a k-point where that band lies 0.85 eV higher. The lowest structure that kept those electrons localised was relaxed in r²SCAN at the usual k-point, and kept them there too.", "Only the nearest neighbours are listed, so longer bonds may be left out.", "Every value leaves out spin–orbit coupling, which in r²SCAN hardly changes the host's gap.", "The host was relaxed with its symmetry kept. On a coarser k-mesh that both codes took, VASP's gap with the supercell's PAW files differs from our DFT code's in HSE06 by −0.052 eV (−1.6%), and in DD-RSH-CAM by −0.070 eV (−1.5%). The conduction-band bottom is set by our DFT code's gap, so depths below it from VASP's cells would change by as much against VASP's own.", "DD-RSH-CAM's share of exact exchange comes from the electronic permittivity in r²SCAN, and wasn't made self-consistent. Fitted to the screening in the random-phase approximation on r²SCAN's bands, its inverse range is 1.46 Å⁻¹.", "The search can still miss a lower structure. In 91 settled defects of a random sample, twelve further random starting structures at each charge that they held lowered the least energy at some Fermi level by over 0.1 eV in 11, in r²SCAN's first supercell. The median of those falls was 0.4 eV (17% of the gap), and the largest 1.9 eV. Counting unstable charges too, 27 of 424 states fell by over 0.1 eV. This record's values include no such further random structures.", "To scale any error here, 0.1 eV is 3.1% of this crystal's gap in HSE06. The tests and other runs of ours that the methods' notes cite mostly used earlier builds of the programs."], "on r²SCAN": ["Aligned by the mean electrostatic potential, HSE06's valence-band top lies 0.96 eV below r²SCAN's, and its conduction-band bottom 0.30 eV above r²SCAN's, whose gap is 2.01 eV with the supercell's settings. Unless it is said below, a deep level stays put while those edges move, so its depth changes by that edge's shift.", "With r²SCAN, VASP also relaxed the states that are stable or nearly so in a larger supercell, of 280 atoms whose images lie 16.2 Å apart, and corrected them likewise. That changed their energies by −0.08 eV at +1. The results include those changes, while the structures are the first cell's. Any other charge takes the change of the nearest one that was repeated. Counting from the valence-band top, the first cell alone gave (+1/0) shallow, about 0.028 eV from the conduction-band bottom by a hydrogen-like model.", "The level (+1/0) is shallow: no deeper state of its electron was found by a search that began in PBEsol, and a hydrogen-like model with a calculated band mass of 0.25 free-electron masses binds it by roughly 0.028 eV.", "At a charge of +1, it has 6 O at 1.71 to 1.82 Å, where Sn had 6 O at 2.03 to 2.11 Å.", "These energies put the crystal 7 meV per atom above its competing phases of other formulas, which is within the functional's error, so it is taken as level with them, which narrows the chemical potentials' range or fixes them.", "With the Fermi level at the valence-band top, the formation energy is 7.02 eV at a charge of −1. By these runs that charge is never stable, and in a larger cell the defect may not keep it.", "O₂ is taken as no richer than at 1000 K and 1 bar, and all else is at 0 K. With the Fermi level less than 0.56 eV above the valence-band top its energy is below zero, so it would form until it had pushed the Fermi level back.", "HSE06 often makes so wide a gap too narrow, by a few tenths of an eV or, in the widest, by over 2 eV, so levels may lie further from one edge or both than is given, and one just inside the true gap may be missed. The edges' error also passes into the formation energies of charged states, and of those with a shallow or localised carrier.", "The chemical potentials rest on energies at 0 K in r²SCAN, by our DFT code, of the elements, the host and any competing phases, each relaxed within its symmetry and searched for lower magnetic states in small cells. Those phases were picked from lists of known and predicted crystals by earlier calculations and learned potentials' estimates, so one may have been missed. Unmeasured cells that seem to be only the host with a little of the guest weren't counted."], "on HSE06": ["Our DFT code then relaxed the perfect cell and three of the defect's structures in HSE06, on the same lattice. The perfect cell's atoms moved by up to 0.02 Å, which gained 0.13 eV, and the defect's structures were given the same moves beforehand. The valence-band top and the gap of 3.31 eV are HSE06's by our DFT code for the crystal's own cell, whose atoms were relaxed likewise, but on a k-mesh and with its symmetry kept. That widened the gap by 0.04 eV.", "At each structure's end our DFT code searched for a lower electronic state, with the net spin free. The atoms were held in that search, so it can miss a state that is lower only once they have moved. For the states that count it found none more than 0.03 eV lower.", "With r²SCAN, VASP also relaxed the states that are stable or nearly so in a larger supercell, of 280 atoms whose images lie 16.2 Å apart, and corrected them likewise. That changed their energies by −0.08 eV at +1. HSE06 wasn't run in that cell, and its energies at those charges are given the same changes. Any other charge takes the change of the nearest one that was repeated.", "As the Fermi level rises through the gap, the defect's charge goes from +1 to 0. (+1/0) is shallow: no deeper state of its electron was found, and a hydrogen-like model with a calculated band mass of 0.25 free-electron masses binds it by roughly 0.028 eV. No negative state was found to be stable in the gap.", "Counting from the valence-band top, the study from r²SCAN's energies, in HSE06's gap of 3.27 eV on r²SCAN's structure, has (+1/0) shallow, about 0.028 eV from the conduction-band bottom by a hydrogen-like model.", "At a charge of +1, it has 6 O at 1.70 to 1.81 Å, where Sn had 6 O at 2.02 to 2.10 Å.", "In HSE06 some of the charge is in a band at a charge of 0, so that state is left out.", "The defect's own relaxation in HSE06 gained 0.03 eV at +1 and 0.04 eV at −1.", "These further numbers aren't settled. A state at a charge of 0 isn't counted, since some of the charge is in a band. If it is counted, then by HSE06's own states, at +1, 0 and −1, (+1/0) lies 0.42 eV inside the conduction band. The energy of so spread an electron depends on the cell. At its one k-point, the perfect crystal's lowest empty level lies 0.71 eV above the conduction-band bottom, and the electron gains up to 0.10 eV by exchange with itself.", "A shallow level's depth isn't the hybrid's own, since the model takes the mass and permittivity that the study in r²SCAN used. HSE06 often makes so wide a gap too narrow, by a few tenths of an eV or, in the widest, by over 2 eV, so levels may lie further from one edge or both than is given, and one just inside the true gap may be missed."], "on DD-RSH-CAM": ["Our DFT code then relaxed the perfect cell and three of the defect's structures in DD-RSH-CAM, on the same lattice. The perfect cell's atoms moved by up to 0.04 Å, which gained 0.55 eV, and the defect's structures were given the same moves beforehand. The valence-band top and the gap of 4.78 eV are DD-RSH-CAM's by our DFT code for the crystal's own cell, whose atoms were relaxed likewise, but on a k-mesh and with its symmetry kept. That widened the gap by 0.08 eV. DD-RSH-CAM's share of exact exchange falls from 100% at short range to 24% at long range, which is the inverse of the crystal's electronic permittivity, and is half way between at 0.3 Å.", "At each structure's end our DFT code searched for a lower electronic state, with the net spin free. The atoms were held in that search, so it can miss a state that is lower only once they have moved. For the states that count it found none more than 0.03 eV lower.", "With r²SCAN, VASP also relaxed the states that are stable or nearly so in a larger supercell, of 280 atoms whose images lie 16.2 Å apart, and corrected them likewise. That changed their energies by −0.08 eV at +1. DD-RSH-CAM wasn't run in that cell, and its energies at those charges are given the same changes. Any other charge takes the change of the nearest one that was repeated.", "As the Fermi level rises through the gap, the defect's charge goes from +1 to 0. (+1/0) is shallow: no deeper state of its electron was found, and a hydrogen-like model with a calculated band mass of 0.25 free-electron masses binds it by roughly 0.028 eV. No negative state was found to be stable in the gap (though the crossing (+1/−1) lies only 0.18 eV inside the conduction band).", "Counting from the valence-band top, the study from r²SCAN's energies, in HSE06's gap of 3.3 eV, has (+1/0) shallow, about 0.028 eV from the conduction-band bottom by a hydrogen-like model.", "At a charge of +1, it has 6 O at 1.69 to 1.80 Å, where Sn had 6 O at 2.01 to 2.09 Å.", "At a charge of −1 it can rearrange, but the best such structure that was found misses being stable by 0.40 eV where it comes nearest: it has 3 O at 1.60 to 1.70 Å, where Sn had 6 O at 2.01 to 2.09 Å (of which 3 O are now 2.76 Å away), and lies 0.5 Å off the site.", "In DD-RSH-CAM some of the charge is in a band at a charge of 0, so that state is left out.", "The defect's own relaxation in DD-RSH-CAM gained 0.03 eV at +1 and 0.10 eV at −1.", "These further numbers aren't settled. A state at a charge of 0 isn't counted, since some of the charge is in a band. If it is counted, then by DD-RSH-CAM's own states, at +1, 0 and −1, (+1/0) lies 0.13 eV inside the conduction band. The energy of so spread an electron depends on the cell. At its one k-point, the perfect crystal's lowest empty level lies 0.74 eV above the conduction-band bottom, and the electron gains up to 0.40 eV by exchange with itself.", "A shallow level's depth isn't the hybrid's own, since the model takes the mass and permittivity that the study in r²SCAN used. In our tests on oxides of Zn, Cd or main-group metals, DD-RSH-CAM's gap was usually wider than the measured one, in nine of them by 0.7 eV on average. So this gap may be too wide, and levels may lie nearer one edge or both than is given."]}, "run_times": ["HSE06 single point, with a search for lower states, in our DFT code (112 atoms): 18 s on one H100.", "HSE06 relaxation, with a search for lower states, in our DFT code (112 atoms): 21 s on one H200.", "HSE06 band edges of the host in our DFT code (28 atoms): 30 s on 16 vCPUs (AMD EPYC).", "HSE06 relaxation of the host's own cell in our DFT code (28 atoms): 87 s on 8 vCPUs (AMD EPYC).", "HSE06 band edges of the host in our DFT code (28 atoms): 61 s on 8 vCPUs (AMD EPYC).", "HSE06 relaxation, with a search for lower states, in our DFT code, 3 runs (112 atoms): 894 to 2,102 s each on 16 vCPUs (Intel Xeon).", "DD-RSH-CAM single point, with a search for lower states, in our DFT code (112 atoms): 419 s on 16 vCPUs (AMD EPYC).", "DD-RSH-CAM relaxation, with a search for lower states, in our DFT code, 4 runs (112 atoms): 544 to 2,247 s each on 16 vCPUs (AMD EPYC, Intel Xeon).", "DD-RSH-CAM band edges of the host in our DFT code (28 atoms): 41 s on 16 vCPUs (AMD EPYC).", "DD-RSH-CAM relaxation of the host's own cell in our DFT code (28 atoms): 169 s on 8 vCPUs (Intel Xeon).", "DD-RSH-CAM band edges of the host in our DFT code (28 atoms): 123 s on 8 vCPUs (AMD EPYC).", "HSE06 single point of a reference in our DFT code, 2 runs (2 to 4 atoms): 20 to 22 s each on 8 vCPUs (AMD EPYC).", "r²SCAN single point, with a search for lower states, in our DFT code, 2 runs (112 atoms): 63 to 117 s each on 16 vCPUs (Intel Xeon).", "r²SCAN single point of a reference in our DFT code, 2 runs (2 to 4 atoms): 3 s each on 8 vCPUs (AMD EPYC)."]}